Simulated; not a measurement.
{"formula": "BaErMn2O5", "space_group": "P4/nmm", "property": "orbital make-up of the electronic states", "method": {"name": "r²SCAN+U (U = 1.7 eV on Mn), with Löwdin's projections of the states", "program": "our DFT code", "known_error": "In our tests on eleven compounds of Cr to Ni, VASP's U, which acts on other orbitals than our DFT code's, gave the d states 1 to 9 points more of the valence edge, in one made the lowest empty state another band's, and moved the d states' centre up by up to 0.4 eV and the anion's p down by up to 0.6 in the five where those were compared, while another choice of orbitals often changes a share by 10 to 60% of itself."}, "notes": ["Our DFT code projects the states on free atoms' orbitals, made orthogonal by Löwdin's method, and our own script averages over energy, so counts and shares are approximate.", "A shell's centre is the mean energy of the middle 80% of its filled states, over all its element's atoms, and its marks are the means around their 10% and 90% points. Its count includes its share of the bonds, so a formally empty shell has one too.", "What a shell has below the lowest energy that is counted, as in the 2s bands of N, O and F, is left out, so its count can be short.", "Energies are from the Fermi level, and states are counted down to −12 eV, or −17 for Ba 5p. A shell may have gaps between its marks, so its centre is a mean and needn't be a level. Weight in a distant band can pull a mark far out, and the centre too.", "The U lowers the filled states of the shell that it acts on and raises the empty ones, so these figures depend on its size.", "Densities of states are of both spins, and are converged to about 5%, except beside narrow peaks and in dips. Those at the Fermi level are averaged over about 0.1 eV, so beside a steep edge they take in its tail.", "The rest of the states lies in shells that aren't named, such as most elements' outer s, or in no orbital, as between the atoms. Most metals' empty p shells aren't projected on, so their neighbours' counts and shares take in part of that weight.", "The empty d shell of Ba is projected on for the shares, and not for the counts.", "The d shells of Ba and Er are wide enough to take in part of the neighbours' states, so their weight in the filled states and at the Fermi level can be too high.", "These states are calculated without spin–orbit coupling, which would split Ba 5p.", "The remaining notes are on the crystal's structure and ground state.", "Er is calculated as trivalent, with its 4f electrons held in the core, so their moment and levels are left out. Its PAW file is pslibrary's, regenerated with an added f projector that was set by agreement with VASP.", "r²SCAN+U can choose the wrong magnetic order, or give one to a crystal that really has none."], "caution": "The crystal's structure or ground state is in some doubt; see the notes after the results.", "structure": {"origin_choice": 2, "cell": {"a": 5.542, "c": 7.58}, "sites": [["Ba", "2a", 0.75, 0.25, 0], ["Er", "2b", 0.75, 0.25, 0.5], ["Mn", "2c", 0.25, 0.25, 0.2622], ["Mn", "2c", 0.25, 0.25, 0.7231], ["O", "2c", 0.25, 0.25, 0.995], ["O", "8j", 0.0061, 0.0061, 0.6812]], "relaxed_in": "r²SCAN+U (U = 1.7 eV on Mn)", "starting_structure": "a calculated one from the Materials Project"}, "values": {"filled_shells": {"Ba 5p": {"electrons_per_atom": 5.9, "centre_eV": -12.88, "lower_mark_eV": -13.2, "upper_mark_eV": -11.9}, "Er 5d": {"electrons_per_atom": 1.2, "centre_eV": -4.93, "lower_mark_eV": -6.6, "upper_mark_eV": -2.8}, "Mn 3d": {"electrons_per_atom": 5.1, "centre_eV": -4.03, "lower_mark_eV": -6.4, "upper_mark_eV": -1.5}, "O 2p": {"electrons_per_atom": 5.1, "centre_eV": -4.2, "lower_mark_eV": -6.3, "upper_mark_eV": -2.2}}, "states_at_the_fermi_level_per_eV_per_atom": 0.07, "mean_states_per_eV_per_atom_in_ranges_from_the_fermi_level": {"−1.5 to 0 eV": 0.16, "−0.3 to 0 eV": 0.073, "0 to 0.3 eV": 0.039, "0 to 1.5 eV": 0.056}, "shares_at_the_fermi_level_percent": {"Mn 3d": 53, "O 2p": 36, "Er 5d": 1, "the rest": 10}, "states_at_the_fermi_level_per_eV_per_atom_of_its_element": {"Ba 5d": 0.001, "Er 5d": 0.005, "Mn 3d": 0.17, "O 2p": 0.046}}, "ground_state": {"method": "r²SCAN+U", "program": "our DFT code", "energy_above_hull_meV_per_atom": 0, "magnetic_order_without_4f_moments": "antiferromagnetic", "kind_of_order_is_decided_in_this_method": false}, "notes_on_the_results": {"notes": ["Within 1.5 eV of the Fermi level the density of states, per eV and atom and averaged over about 0.1 eV, is highest (0.59) at −1.40 eV. It stays above half of that from −1.63 to −1.27 eV, which reaches beyond those 1.5 eV. Within 1.5 eV of the Fermi level it is lowest (0.033) at −1.10 eV.", "The remaining notes are on the crystal's structure and ground state.", "The Mn ions lie on a symmetry axis and, by a rough count from the net moment, may have their d level partly filled, and no run started from a Jahn–Teller distortion that alternates from ion to ion. So r²SCAN+U could have missed a gap that needs such a distortion, or an order of the orbitals or charges.", "The electrons with a U may settle in several states, and this is the lowest that a search found in this cell.", "The crystal comes out as a metal with its U, which suits insulators: a U favours moments, and an order of charges or orbitals that would open a gap can be missed."]}, "run_times": {"this_property": ["Our DFT code, r²SCAN+U single point with density of states, 2 runs (18 atoms, 245 k-points, 1,296-point k-mesh for the density of states, spin-polarised): 1.7 to 1.9 min each on 16 vCPUs (AMD EPYC).", "Of these, the runs added for the analysis of the shells (methods run: r²SCAN+U) used 31 vCPU-minutes.", "Of these, the runs added for the analysis of the Fermi level (methods run: r²SCAN+U) used 28 vCPU-minutes.", "A calculation may also rest on runs that weren't added for it."]}}